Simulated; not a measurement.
{"formula": "BaCaZnAs2", "space_group": "Cmc2_1", "property": "band gap under pressure", "method": {"name": "r²SCAN+rVV10, from cells of slightly less and more volume with the shape and atoms relaxed, at 0 K", "program": "dft", "known_error": "In our tests of r²SCAN on nine mostly stiff crystals without moments, the gap's dE/d ln V was on average 1.0 eV from the measured one and its dE/dP 7 meV per GPa, though a soft crystal's error per GPa can be many times that."}, "caution": "The crystal's structure or ground state is in some doubt; see the notes after the results.", "values": {"gap_slope_with_pressure_meV_per_GPa": -41.5, "gap_slope_with_log_volume_eV": 2.0, "least_direct_gap_slope_with_log_volume_eV": 2.03, "hydrostatic_bulk_modulus_GPa": 48.2}, "structure": {"cell": {"a": 4.327, "b": 17.239, "c": 7.05}, "sites": [["Ba", "4a", 0, 0.2016, 0], ["Ca", "4a", 0, 0.023, 0.2969], ["Zn", "4a", 0, 0.4111, 0.1373], ["As", "4a", 0, 0.1578, 0.5457], ["As", "4a", 0, 0.4442, 0.5086]], "relaxed_in": "r²SCAN+rVV10", "starting_structure": "a guess, made by putting other elements into another crystal's structure, and relaxing or resizing it with learned potentials"}, "ground_state": {"method": "r²SCAN+rVV10", "program": "dft", "energy_above_hull_meV_per_atom": 0, "band_gap_eV": 0.79, "magnetic_order": "none"}, "notes_on_the_results": {"notes": ["With 2% less and more volume (steps of 0.02 in ln V), and the shape and atoms relaxed, the pressure changes by +1.01 and −0.92 GPa, which is a bulk modulus of 48.2 GPa. Each 1% of volume changes a by 0.23%, b by 0.24% and c by 0.53%.", "The r²SCAN+rVV10 gap changes by −41 meV when squeezed and by +39 meV when stretched, so dE/d ln V is 2.00 eV and dE/dP is −41.5 meV per GPa.", "The least direct gap changes by −44 meV when squeezed and by +38 meV when stretched, so its dE/d ln V is 2.03 eV and its dE/dP is −42.2 meV per GPa.", "The remaining notes are on the crystal's structure and ground state.", "At its size, the gap in r²SCAN+rVV10 is typically 20 to 40% too narrow, by our tests, and can be under half the real one."]}, "run_times": {"this_property": ["r²SCAN+rVV10 relaxation in a fixed cell, 6 runs (10 atoms, 162 k-points): from 15 s (1 step) to 27 s (4 steps) on 16 vCPUs (AMD EPYC), summing to 2.1 min.", "r²SCAN+rVV10 single point with band energies (10 atoms, 120 k-points, bands at 50 k-points): 13 s on 16 vCPUs (AMD EPYC).", "r²SCAN+rVV10 single point with band energies, 2 runs (10 atoms, 120 k-points, bands at 27 k-points): 25 to 26 s each on 4 vCPUs (AMD EPYC).", "Together these used 41 vCPU-minutes."]}}